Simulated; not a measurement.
{"formula": "C", "space_group": "P6_3/mmc", "property": "thermal expansion", "method": {"name": "the quasi-harmonic approximation to first order (Grüneisen's relation), by finite displacements in r²SCAN+rVV10", "program": "The DFT code for the forces and stresses, with our own scripts for the phonons and their sums", "known_error": "In our test of r²SCAN+rVV10 on four simple layered crystals, none of them a halide, a metal or a magnet, the mean coefficient was up to 15% from the measured one, and an axis's up to a third."}, "notes": ["The phonons are frozen waves at the 14 distinct wavevectors of a superlattice 13.4 Å across, in supercells of up to 24 atoms, with the crystal pulled and pushed by up to 0.8%. The modes that bend and part the layers lie in a small part of the zone, so our own scripts interpolate the force constants to a dense mesh, leaving out the long-range field of any polar mode.", "The modes and the stiffness are kept as at 0 K, so above 300 K a real crystal's coefficient usually rises further than these do.", "The full quasi-harmonic approximation, which lets the crystal soften as it swells, is no surer than the first order. Here the full approximation takes each frequency as a straight line in the strain. In our test on seven cubic crystals, a fifth to a third of its rise over the first-order value came from that simplification.", "The listed modes are at the volume of 0 K, and their Grüneisen parameters are for pressure from all sides. A single mode's is less sure than a group's, above all at a low frequency.", "In a metal the axes are much less sure than their mean.", "Left out are defects, melting and other changes of phase, and any anharmonicity beyond the modes' shift with strain.", "A mean coefficient is over the directions, and at one temperature unless a range is named. The bulk moduli are Reuss's bound. Those at 0 and 300 K are the static lattice's at those temperatures' volumes, so they have only the softening that comes from swelling. The modes are grouped by frequency, and their Grüneisen parameters are weighted by heat capacity. Those, the thermal pressures and any compliances are at the volume of 0 K with zero-point motion, and the mean coefficient is the thermal pressure over three times the modulus there.", "Wavevectors q are in the reciprocal axes of the conventional cell."], "caution": "Some of these results are doubtful; see the notes after them.", "values": {"mean_linear_expansion_at_300_K_1e-6_per_K": 7.2, "expansion_by_axis_at_300_K_1e-6_per_K": {"a": -1.3, "b": -1.3, "c": 24}, "thermal_pressure_by_axis_at_300_K_MPa_per_K": {"a": -1.7, "b": -1.7, "c": 0.96}, "compliances_at_0_K_per_TPa": {"S11 + S12": 0.79, "S13": 0.09, "S33": 25.5}, "mean_linear_expansion_by_temperature_1e-6_per_K": {"100 K": 4.5, "200 K": 6.4, "300 K": 7.2, "400 K": 7.8, "500 K": 8.2, "700 K": 8.8, "1000 K": null, "1300 K": null}, "mean_linear_expansion_from_300_to_1000_K_1e-6_per_K": null, "fully_quasi_harmonic_expansion_at_300_K_1e-6_per_K": 8.3, "mean_gruneisen_parameter_at_300_K": 0.49, "mean_frequency_by_third_of_the_modes_cm-1": {"lowest": 427, "middle": 909, "highest": 1462}, "gruneisen_parameter_by_third_of_the_modes": {"lowest": 0.7, "middle": 0.0, "highest": 0.1}, "part_of_mean_expansion_by_third_of_the_modes_1e-6_per_K": {"lowest": 7.0, "middle": 0.1, "highest": 0.1}, "thermal_pressure_at_300_K_MPa_per_K": 0.79, "zero_point_swelling_percent_of_volume": 0.99, "volume_at_300_K_Å3_per_atom": 8.84, "density_at_300_K_g_per_cm3": 2.26, "static_bulk_modulus_GPa": 38, "bulk_modulus_at_0_K_GPa": 36, "bulk_modulus_at_300_K_GPa": 34, "heat_capacity_at_constant_pressure_at_300_K_J_per_K_mol_atoms": 8.5, "specific_heat_at_300_K_J_per_g_K": 0.708, "calculated_wavevectors": [{"at": "Γ", "modes_as_cm-1_and_gruneisen_parameter": [[50, 4.1], [50, 4.1], [133, 6.1], [882, -0.05], [885, 0.0], [1576, 0.12], [1576, 0.12], [1581, 0.15], [1581, 0.15]]}, {"at": "A", "modes_as_cm-1_and_gruneisen_parameter": [[32, 4.2], [32, 4.2], [32, 4.2], [32, 4.2], [96, 6.1], [96, 6.1], [883, -0.03], [883, -0.03], [1582, 0.12], [1582, 0.12], [1582, 0.12], [1582, 0.12]]}, {"at": "q = (1/6, 0, 0)", "modes_as_cm-1_and_gruneisen_parameter": [[83, 0.5], [155, 4.4], [342, 0.03], [343, 0.07], [551, 0.1], [554, 0.1], [862, -0.03], [865, 0.0], [1526, 0.11], [1528, 0.12], [1621, 0.09], [1624, 0.1]]}, {"at": "q = (1/6, 0, 1/2)", "modes_as_cm-1_and_gruneisen_parameter": [[125, 3.6], [125, 3.6], [343, 0.05], [343, 0.05], [552, 0.1], [552, 0.1], [863, -0.02], [863, -0.02], [1526, 0.12], [1526, 0.12], [1622, 0.1], [1622, 0.1]]}, {"at": "q = (1/3, 0, 0)", "modes_as_cm-1_and_gruneisen_parameter": [[284, 0.1], [310, 0.92], [565, 0.01], [565, 0.02], [781, -0.02], [784, 0.01], [1014, 0.09], [1019, 0.1], [1436, 0.12], [1437, 0.13], [1553, 0.09], [1555, 0.1]]}, {"at": "q = (1/3, 0, 1/2)", "modes_as_cm-1_and_gruneisen_parameter": [[298, 0.56], [298, 0.56], [565, 0.01], [565, 0.01], [782, -0.01], [782, -0.01], [1016, 0.1], [1016, 0.1], [1437, 0.12], [1437, 0.12], [1554, 0.09], [1554, 0.09]]}, {"at": "M", "modes_as_cm-1_and_gruneisen_parameter": [[489, 0.1], [501, 0.28], [637, 0.0], [637, 0.0], [646, -0.03], [648, 0.01], [1352, 0.11], [1354, 0.07], [1355, 0.13], [1356, 0.07], [1398, 0.13], [1399, 0.14]]}, {"at": "L", "modes_as_cm-1_and_gruneisen_parameter": [[495, 0.2], [495, 0.2], [637, 0.0], [637, 0.0], [646, -0.01], [646, -0.01], [1353, 0.12], [1353, 0.12], [1355, 0.07], [1355, 0.07], [1398, 0.13], [1398, 0.13]]}, {"at": "q = (1/6, 1/6, 0)", "modes_as_cm-1_and_gruneisen_parameter": [[212, 0.13], [247, 1.54], [611, 0.05], [611, 0.05], [811, -0.02], [813, 0.01], [846, 0.09], [851, 0.1], [1443, 0.11], [1448, 0.14], [1575, 0.09], [1578, 0.1]]}, {"at": "q = (1/6, 1/6, 1/2)", "modes_as_cm-1_and_gruneisen_parameter": [[231, 0.98], [231, 0.98], [611, 0.05], [611, 0.05], [812, -0.01], [812, -0.01], [848, 0.09], [848, 0.09], [1446, 0.13], [1446, 0.13], [1577, 0.09], [1577, 0.09]]}, {"at": "q = (1/3, 1/6, 0)", "modes_as_cm-1_and_gruneisen_parameter": [[419, 0.08], [433, 0.38], [683, -0.01], [686, 0.03], [789, 0.04], [790, 0.04], [1161, 0.09], [1164, 0.1], [1381, 0.14], [1384, 0.15], [1422, 0.09], [1424, 0.1]]}, {"at": "q = (1/3, 1/6, 1/2)", "modes_as_cm-1_and_gruneisen_parameter": [[426, 0.24], [426, 0.24], [685, 0.01], [685, 0.01], [789, 0.04], [789, 0.04], [1162, 0.09], [1162, 0.09], [1382, 0.15], [1382, 0.15], [1423, 0.1], [1423, 0.1]]}, {"at": "K", "modes_as_cm-1_and_gruneisen_parameter": [[550, 0.03], [551, 0.07], [551, 0.07], [557, 0.14], [1019, 0.03], [1019, 0.03], [1227, 0.09], [1228, 0.11], [1228, 0.11], [1228, 0.11], [1293, 0.27], [1293, 0.27]]}, {"at": "H", "modes_as_cm-1_and_gruneisen_parameter": [[551, 0.08], [551, 0.08], [553, 0.09], [553, 0.09], [1019, 0.03], [1019, 0.03], [1227, 0.11], [1227, 0.11], [1228, 0.1], [1228, 0.1], [1290, 0.25], [1290, 0.25]]}]}, "measured": ["The measured bulk modulus is 33.8 GPa, by high-pressure compression (quoted by Sun et al., Angewandte Chemie International Edition, 2020).", "The measured heat capacity is 8.52 J/(K·mol of atoms), at 298 K (assessed by Robie and Hemingway, U.S. Geological Survey Bulletin 2131, 1995).", "Measured: Grüneisen parameter -1 (hexagonal graphite, in the basal plane, 273 K).", "Measured: Grüneisen parameter 0.38 (graphite, along c).", "Measured: bulk modulus 35.8 GPa (graphite, AB stacked, derived from measured elastic constants).", "Measured: bulk modulus 33.8 GPa (graphite, high-pressure compression).", "Measured: bulk modulus 35.8 GPa (graphite).", "Measured: density 3.51 g/cm³ (lonsdaleite).", "Measured: density 2.27 g/cm³ (graphite).", "Measured: density 2.25 g/cm³ (hexagonal (graphite)).", "Measured: heat capacity 8.527 J/(mol K) (graphite, 298 K).", "Measured: heat capacity 8.54 J/(mol K), or 8.54 J/(K·mol of atoms) (graphite, 298 K, constant pressure).", "Measured: heat capacity 8.644 J/(mol K) (graphite, 298 K).", "Measured: linear thermal expansion coefficient 7.9 10⁻⁶/K (graphite, 273 to 373 K).", "Measured: linear thermal expansion coefficient 1 10⁻⁶/K (graphite, single crystal, in the basal plane, average coefficient).", "Measured: linear thermal expansion coefficient 27 10⁻⁶/K (graphite, along c, 273 to 1273 K).", "Measured: linear thermal expansion coefficient 8 10⁻⁶/K (graphite, 293 K).", "Measured: linear thermal expansion coefficient 27 10⁻⁶/K (graphite, along c, typical value).", "Measured: linear thermal expansion coefficient 7.86 10⁻⁶/K (graphite, 313 K).", "Measured: volume 8.82 Å³/atom (diffraction)."], "structure": {"cell": {"a": 2.455, "c": 6.679}, "sites": [["C", "2b", 0, 0, 0.25], ["C", "2c", "1/3", "2/3", 0.25]], "relaxed_in": "r²SCAN+rVV10", "starting_structure": "a measured one from the Crystallography Open Database"}, "ground_state": {"method": "r²SCAN+rVV10", "program": "dft", "energy_above_hull_meV_per_atom": 0, "magnetic_order": "none"}, "notes_on_the_results": {"notes": ["As a check, a set that samples the zone more coarsely (the 8 distinct wavevectors of a superlattice 9.8 Å across, in supercells of up to 16 atoms) gives a mean coefficient of 7.6 × 10⁻⁶/K and a mean Grüneisen parameter of 0.52. Along an axis the two sets' coefficients differ by up to 1.2 × 10⁻⁶/K.", "By 1000 K its length along an axis has changed by over 1.7%, beyond which this first-order theory isn't trusted. At face value, and if the crystal stays solid, its mean coefficients in 10⁻⁶/K are 9.3 at 1000 K, 9.5 at 1300 K and an average of 8.6 from 300 to 1000 K, none of which is counted as a result.", "In the coarser set of wavevectors, the Grüneisen parameters of the groups of modes differ by up to 0.03, and their mean frequencies by up to 1%.", "Modes with a negative Grüneisen parameter cancel under 1% of what the rest adds to the mean coefficient. In the coarser set that share is 0%.", "In DFT the crystal has no imaginary mode at the wavevectors that were calculated for these numbers, at the volume that it has at rest. The electrons are smeared by 0.25 eV, which can hide an instability that comes from states near the Fermi level. The crystal is stable throughout the zone in the learned potential PET-OMat, on a structure that the potential relaxed and DFT didn't. But in the learned potential PET-OMAD, which relaxes the structure in place of DFT, the crystal has an imaginary mode of 33i cm⁻¹ at rest or under a slight strain. None of the distortions that DFT tried, frozen in with nothing relaxed, lowers its energy noticeably. If it has a very soft mode after all, so few wavevectors miss what that adds.", "A separate calculation of its harmonic spectrum, by frozen waves, found no imaginary mode at its own wavevectors.", "The remaining notes are on the crystal's structure and ground state.", "The ground state's bands, in r²SCAN+rVV10, touch or overlap only slightly, and that functional can close a real gap."]}, "run_times": {"this_property": ["The learned potential PET-OMAD, relaxation, and quasi-harmonic phonons in supercells (4-atom unit cell): 31 s on 4 vCPUs (Intel Xeon).", "The learned potential PET-MAD, relaxation (4 atoms): 10 s on 4 vCPUs (Intel Xeon).", "The learned potential PET-OMat, relaxation, and quasi-harmonic phonons in supercells (4-atom unit cell): 31 s on 4 vCPUs (Intel Xeon).", "The learned potential PET-MAD, search for soft phonons and shears in small supercells, with nothing relaxed (4-atom unit cell, 17 irreducible q-points): 24 s on 4 vCPUs (Intel Xeon).", "The learned potential PET-OMat, search for soft phonons and shears in small supercells, with nothing relaxed (4-atom unit cell, 17 irreducible q-points): 20 s on 4 vCPUs (Intel Xeon).", "r²SCAN+rVV10 single point, 148 runs: from 4 s (8 atoms, 448 k-points) to 14 s (24 atoms, 160 k-points) on 16 vCPUs, summing to 20 min.", "r²SCAN+rVV10 single point, 34 runs: from 7 s (4 atoms, 4,761 k-points) to 13 s (4 atoms, 896 k-points) on 4 vCPUs, summing to 5.5 min.", "Together these used 5.8 vCPU-hours."]}}